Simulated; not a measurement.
{"formula": "K3Na3MgBr8", "space_group": "R-3m", "property": "band gap", "method": {"name": "HSE06, without phonons or spin–orbit coupling, but for the values that name the coupling", "program": "dft"}, "notes": ["The change that spin–orbit coupling makes to the gap is from HSE06 made self-consistent with it."], "structure": {"cell": {"a": 8.495, "c": 22.327}, "sites": [["K", "9d", 0.5, 0, 0.5], ["Na", "9e", 0.5, 0, 0], ["Mg", "3a", 0, 0, 0], ["Br", "6c", 0, 0, 0.2595], ["Br", "18h", 0.1531, 0.8469, 0.0683]], "relaxed_in": "r²SCAN+rVV10", "starting_structure": "a calculated one from the Alexandria database"}, "values": {"band_gap_eV": 5.43, "gap_type": "direct", "valence_top_at": "Γ", "conduction_bottom_at": "Γ", "least_direct_gap_eV": 5.43, "band_gap_with_spin_orbit_eV": 5.25, "least_direct_gap_with_spin_orbit_eV": 5.25}, "ground_state": {"method": "r²SCAN+rVV10", "program": "dft", "energy_above_hull_meV_per_atom": 24, "band_gap_eV": 4.84, "magnetic_order": "none"}, "notes_on_the_results": {"on_the_method": {"known_error": "In our tests on ten ionic halides to which it gave 4 to 6 eV, HSE06 was 1.1 to 2.6 eV narrower than the measured band gap."}}, "run_times": {"this_property": ["HSE06 single point with band energies (15 atoms, 16 k-points, bands at 2 k-points): 14 s on 16 vCPUs (Intel Xeon).", "r²SCAN+SOC single point with band energies (15 atoms, 16 k-points, with a search for the band edges over many further k-points): 12 s on 16 vCPUs (Intel Xeon).", "HSE06+SOC single point (15 atoms, 16 k-points): 78 s on 16 vCPUs (Intel Xeon).", "r²SCAN single point, 2 runs (15 atoms): 7 s (108 k-points) and 9 s (25 k-points) on 4 vCPUs.", "r²SCAN single point with band energies (15 atoms, 25 k-points, bands at 35 k-points): 10 s on 16 vCPUs (Intel Xeon).", "r²SCAN single point with band energies (15 atoms, 25 k-points, bands at 3 k-points): 5 s on 4 vCPUs (AMD EPYC).", "Together these used 32 vCPU-minutes."]}}